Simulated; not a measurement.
{"formula": "Ba3TeSe2", "space_group": "Immm", "property": "orbital make-up of the electronic states", "method": {"name": "r²SCAN+rVV10, with Löwdin's projections of the states", "program": "our DFT code", "known_error": "In our tests on 61 crystals, our DFT code and VASP agreed within 0.05 eV on a centre and 1 point on a share nine times in ten, but another choice of orbitals often changes a share by 10 to 60% of itself, and typically moves a centre by 0.1 eV, or by 0.3 for an early metal's d and 0.7 for a metal's p."}, "notes": ["Our DFT code projects the states on free atoms' orbitals, made orthogonal by Löwdin's method, and our own script averages over energy, so counts and shares are approximate.", "A shell's centre is the mean energy of the middle 80% of its filled states, over all its element's atoms, and its marks are the means around their 10% and 90% points. Its count includes its share of the bonds, so a formally empty shell has one too.", "Energies are from the valence-band top, and states are counted down to −17 eV. A shell may have gaps between its marks, so its centre is a mean and needn't be a level. Weight in a distant band can pull a mark far out, and the centre too.", "The shares of the highest filled and the lowest empty state are means over any states that are degenerate with them. Those within 0.3 eV can differ, since a flatter band nearby can outweigh that state.", "The rest of the states lies in shells that aren't named, such as most elements' outer s, or in no orbital, as between the atoms. Most metals' empty p shells aren't projected on, so their neighbours' counts and shares take in part of that weight.", "The empty d shell of Ba is projected on for the shares, and not for the counts.", "The d shell of Ba is wide enough to take in part of the neighbours' states, so its weight in the filled states can be too high.", "These states are calculated without spin–orbit coupling, which would split Ba 5p, Se 4p and Te 5p.", "The remaining notes are on the crystal's structure and ground state.", "The gap in r²SCAN+rVV10 is typically 20 to 30% too narrow, by our tests.", "With spin–orbit coupling a gap in r²SCAN+rVV10 is usually too narrow, so it needn't be nearer the real one than the gap without."], "caution": "The crystal's structure or ground state is in some doubt; see the notes after the results.", "values": {"filled_shells": {"Ba 5p": {"electrons_per_atom": 6.0, "centre_eV": -12.27, "lower_mark_eV": -12.7, "upper_mark_eV": -11.6}, "Te 5s": {"electrons_per_atom": 1.8, "centre_eV": -9.14, "lower_mark_eV": -10.6, "upper_mark_eV": -9.0}, "Te 5p": {"electrons_per_atom": 5.4, "centre_eV": -0.85, "lower_mark_eV": -1.7, "upper_mark_eV": -0.3}, "Se 4p": {"electrons_per_atom": 5.5, "centre_eV": -1.06, "lower_mark_eV": -1.7, "upper_mark_eV": -0.6}}, "shares_within_0.3_eV_of_the_valence_band_top_percent": {"Te 5p": 59, "Se 4p": 30, "Ba 5d": 8, "the rest": 3}, "shares_within_0.3_eV_of_the_conduction_band_bottom_percent": {"Ba 5d": 95, "Se 4p": 1, "Te 5p": 1, "the rest": 2}, "shares_of_the_highest_filled_state_percent": {"Te 5p": 60, "Se 4p": 35, "Ba 5d": 2, "the rest": 3}, "shares_of_the_lowest_empty_state_percent": {"Ba 5d": 98, "the rest": 2}}, "structure": {"cell": {"a": 4.757, "b": 6.769, "c": 14.317}, "sites": [["Ba", "2a", 0, 0, 0], ["Ba", "4i", 0, 0, 0.3236], ["Te", "2d", 0.5, 0, 0.5], ["Se", "4j", 0.5, 0, 0.1652]], "relaxed_in": "r²SCAN+rVV10", "starting_structure": "a calculated one from the Alexandria database"}, "ground_state": {"method": "r²SCAN+rVV10", "program": "our DFT code", "energy_above_hull_meV_per_atom": 18, "magnetic_order": "none"}, "notes_on_the_results": {"notes": ["The highest energy at which Ba 5p holds most of the states is −12.05 eV, and the next band begins 0.90 eV above that.", "The remaining notes are on the crystal's structure and ground state.", "Another structure of this formula, one from OQMD in space group P-3m1, lies 7 meV per atom below the crystal."]}, "run_times": {"this_property": ["Our DFT code, r²SCAN+rVV10 single point with density of states, 2 runs (6 atoms, 6×6×6 k-mesh, 12×12×12 k-mesh for the density of states): 25 to 29 s each on 16 vCPUs (AMD EPYC).", "Of these, the runs added for the analysis of the shells (methods run: r²SCAN+rVV10) used 7.7 vCPU-minutes.", "Of these, the runs added for the analysis of the band edges (methods run: r²SCAN+rVV10) used 6.7 vCPU-minutes.", "A calculation may also rest on runs that weren't added for it."]}}